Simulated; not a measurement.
{"formula": "Pd5HgSe", "space_group": "P4/mmm", "property": "Bader charges", "method": {"name": "r²SCAN, with Bader's analysis of the density", "program": "our DFT code", "known_error": "In our tests on over 100 crystals, our DFT code's and VASP's mean charges of an element differed by 0.01 e in the median, and by about 0.3 e at most, in perchlorates, where our DFT code's match a calculation with all the electrons."}, "notes": ["Sites are numbered by element in the order of the structure's list, and are given only where an element's atoms differ by 0.05 e or more.", "A Bader charge is not an oxidation state: in a salt it's usually smaller, and in an alloy it also counts how the atoms share the space.", "Our own script averages the atoms' charges, and gives any maximum of the density on a bond between two like atoms of a non-metal or metalloid to those atoms.", "Electrons between the atoms, as in an electride, count as an atom's unless the density has a maximum there.", "The values leave out spin–orbit coupling."], "structure": {"cell": {"a": 4.041, "c": 7.104}, "sites": [["Pd", "1a", 0, 0, 0], ["Pd", "4i", 0, 0.5, 0.2859], ["Hg", "1c", 0.5, 0.5, 0], ["Se", "1b", 0, 0, 0.5]], "relaxed_in": "r²SCAN", "starting_structure": "a calculated one from the Materials Project"}, "values": {"mean_charges_e": {"Pd": 0.0, "Hg": 0.13, "Se": -0.11}, "charges_of_unlike_sites_e": {"Pd1": -0.09, "Pd2": 0.02}, "mean_basin_volumes_Å3": {"Pd": 16.5, "Hg": 17.6, "Se": 15.8}}, "ground_state": {"method": "r²SCAN", "program": "our DFT code", "energy_above_hull_meV_per_atom": 0, "magnetic_order": "none"}, "run_times": {"this_property": ["Our DFT code, r²SCAN single point with Bader charges (7 atoms, 720 k-points): 15 s on 4 vCPUs (AMD EPYC)."]}}